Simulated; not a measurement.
{"formula": "CuCdCl4·4H2O", "space_group": "P-1", "property": "magnetic ordering temperature, exchange couplings and magnons", "method": {"name": "r²SCAN+U+rVV10 (U = 3 eV on Cu) fit to collinear orders' energies, with a classical Monte Carlo", "program": "The DFT code and UppASD 6.0.2", "known_error": "Our tests had too few crystals with such spins to give its error."}, "notes": ["These values belong to the calculated collinear order, which may well not be the real one, and another order would have others.", "The couplings are from the energies of collinear orders, with the relaxed crystal held. 14 runs were made, in cells of up to 36 atoms. The k-meshes have 24 points.", "The Curie–Weiss temperature is much rougher than an ordering temperature, and can have the wrong sign where couplings compete.", "With the same couplings, quantum spins S would have mean-field and Curie–Weiss temperatures (S + 1)/S times as large as these classical ones.", "With a U the couplings and magnons may still be too strong. Classical spins order too low, which can hide that in the temperature.", "The remaining notes are on the crystal's structure and ground state.", "In our tests on ten oxides and oxychlorides of divalent Cu, the gap in r²SCAN with a U missed measured ones by 0.4 eV on average, and was from 1.0 too narrow to 0.4 too wide.", "r²SCAN+U+rVV10 can choose the wrong magnetic order, or give one to a crystal that really has none."], "caution": "Some of these results are doubtful; see the notes after them.", "structure": {"cell": {"a": 3.854, "b": 6.957, "c": 8.572, "alpha": 88.07, "beta": 83.41, "gamma": 74.74}, "sites": [["Cu", "1a", 0, 0, 0], ["Cd", "1f", 0.5, 0, 0.5], ["O", "2i", 0.1294, 0.7186, 0.9548], ["O", "2i", 0.2676, 0.4943, 0.2092], ["H", "2i", 0.1091, 0.4101, 0.245], ["H", "2i", 0.1539, 0.64, 0.0538], ["H", "2i", 0.3546, 0.6635, 0.8853], ["H", "2i", 0.278, 0.5692, 0.302], ["Cl", "2i", 0.1276, 0.7371, 0.5304], ["Cl", "2i", 0.4378, 0.0601, 0.8066]], "relaxed_in": "r²SCAN+U+rVV10 (U = 3 eV on Cu)", "starting_structure": "a measured one from the Crystallography Open Database"}, "values": {"curie_temperature_K": null}, "ground_state": {"method": "r²SCAN+U+rVV10", "program": "dft", "energy_above_hull_meV_per_atom": 0, "magnetic_order": "ferromagnetic", "kind_of_order_is_decided_in_this_method": false}, "notes_on_the_results": {"notes": ["The fit is too poor for any of the figures below to be given as a value. Such a misfit comes from couplings of more than two spins, from orbitals that are filled differently in different orders, or from longer couplings than could be fitted.", "They are fitted to E = −Σ J e·e over pairs of unit vectors, so a positive J favours parallel spins. There are 4 couplings, out to 8.6 Å, which take in those of longer bonds. Of the couplings, 3 are too small to tell from none, and taken as none. The fit has no separate term for one bond within that reach. The fit misses the energies by 0.09 meV per spin, where those energies span 0.82 meV per spin. The spins are Cu 1.0 μB, by the orders' net moments.", "The chief couplings in meV, each with the first atom's number of such neighbours: Cu–Cu +0.33 (2 at 3.85 Å).", "All of one atom's couplings add up to: Cu +0.67 meV.", "In the model this order is stable against every small turn, so no spiral, canting or other order lies lower.", "In a classical Monte Carlo (UppASD) it orders at 0.08 K, against 2.6 K in mean field. Its couplings of over a twentieth of the strongest join the spins only into chains. The Monte Carlo's figure then rests on what little holds the order together, and on the shape of the sample that was simulated, so it isn't given as a value. Whether and where the real crystal orders would also depend on quantum fluctuations and on the anisotropy, which is left out. The Curie–Weiss temperature is +2.6 K.", "Magnons, by UppASD's linear spin-wave theory without anisotropy: their band is 2.7 meV wide, and some spins twist almost freely, at least in one direction, so no stiffness is given for the long waves.", "The remaining notes are on the crystal's structure and ground state.", "The magnetic order is undecided, since the lowest states are too close to rank with confidence.", "The gap depends on the order: in r²SCAN+U+rVV10 and on the same k-points, another state, with opposed spins and no net moment, has a gap that is 0.07 eV wider."]}, "run_times": {"this_property": ["r²SCAN+U+rVV10 single point, 14 runs (36 atoms, 24 k-points, spin-polarised): 11 to 29 s each on 16 vCPUs (AMD EPYC), summing to 3.4 min.", "UppASD, classical Heisenberg Monte Carlo temperature scan with the model's ground state and spin waves (1 spin and 1 coupling per cell, supercells of some thousands of spins): 20 s on 16 vCPUs (AMD EPYC).", "Together these used 60 vCPU-minutes."]}}